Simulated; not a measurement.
{"formula": "MnCo3As4", "space_group": "P2/m", "property": "magnetocrystalline anisotropy and orbital moments", "method": {"name": "r²SCAN with spin–orbit coupling, in the projected form, by second variation, summed by tetrahedra, without the spins' canting", "program": "dft", "known_error": "On 20 ferromagnetic metals in our tests, given their measured structures and orders, it had the measured easy direction for 16 and the anisotropy constant within a factor of two for 10, but another order can reverse its sign. r²SCAN has no unique form for spins that can tilt. On 60 random magnets with small cells, in the DFT code but with smearing, older PAW data and coarser k-meshes, the spin–orbit part in its multicollinear form, which we trust less, differed from the projected form's by a median of 21%, and had the other sign for 6."}, "notes": ["These values belong to the calculated collinear order, which may well not be the real one, and another order would have others.", "The anisotropy field is 2K/M, the magnetic hardness is √(K/μ₀M²), and the bound on the energy product is for a coercivity as large as that field.", "The anisotropy is for 0 K, and includes the dipolar energy. We haven't tested the orbital moments against measurements.", "An element's sites are numbered as they come in the structure.", "The remaining notes are on the crystal's structure and ground state.", "r²SCAN puts the magnetic metals Cr, Fe and Co too low in energy beside many of their compounds, so one that has been made can seem unstable, most of all where that element is among its competing phases.", "r²SCAN can give a metal moments that are too large, or that the real one lacks, and can choose the wrong order."], "caution": "The crystal's structure or ground state is in some doubt; see the notes after the results.", "structure": {"cell": {"a": 5.144, "b": 3.639, "c": 6.24, "beta": 90.21}, "sites": [["Mn", "1a", 0, 0, 0], ["Co", "1d", 0.5, 0, 0], ["Co", "1f", 0, 0.5, 0.5], ["Co", "1h", 0.5, 0.5, 0.5], ["As", "2m", 0.2652, 0, 0.6546], ["As", "2n", 0.2784, 0.5, 0.1724]], "relaxed_in": "r²SCAN", "starting_structure": "a calculated one from the Open Quantum Materials Database"}, "values": {"anisotropy_constant_MJ_per_m3": 0.26, "anisotropy_energy_meV_per_magnetic_atom": 0.063, "easy_axis": "b", "hard_axis": "[1 0 −0.03]", "direction_is_clear_of_the_k_point_error": true, "anisotropy_field_T": 1.1, "magnetic_hardness_parameter": 0.99, "bound_on_the_energy_product_kJ_per_m3": 67, "spin_magnetisation_T": 0.58, "orbital_moments_μB": {"spins along b": {"Mn": 0.022, "Co1": 0.046, "Co3": 0.006, "Co2": 0.067, "As2": 0.001}, "spins along [0.04 0 1]": {"Mn": 0.024, "Co1": 0.046, "Co3": 0.007, "Co2": 0.051, "As2": 0.002}}}, "ground_state": {"method": "r²SCAN", "program": "dft", "energy_above_hull_meV_per_atom": 62, "magnetic_order": "ferromagnetic"}, "notes_on_the_results": {"notes": ["Spin–orbit coupling is added to the collinear state by second variation. In r²SCAN the spin moments within atomic spheres are Mn 3.57, Co1 0.93, Co3 0.37, Co2 1.35, As1 −0.06, As2 −0.09 μB. The magnetic atoms are taken to be those of Mn, Co1 and Co2.", "The easiest direction is b. Spins along [0.04 0 1] cost 0.063 meV per magnetic atom more, and along [1 0 −0.03], the hardest, 0.138. The barrier between the first two is K = 0.259 MJ/m³, to within about 0.037 from the k-points and how they are summed.", "In meV per magnetic atom, the energy along [0.04 0 1] less that along b is made of +0.054 from spin–orbit coupling in second variation with smearing, +0.003 from removing the smearing and +0.007 from the dipolar fields between the atoms (without a sample's shape). Half the change in each element's spin–orbit energy is Mn −0.012, Co +0.085, As −0.022. That splits what two elements cause together equally between them, and would add up to the first part if second order were exact.", "Orbital moments are means over a site's atoms, projected on orthogonalised (Löwdin) atomic orbitals, in second variation, and positive where parallel to the atom's spin.", "The dipolar part is summed over the spin density of the run without spin–orbit coupling. It leaves out each atom's field on itself, taking an atom to be all the points that lie nearest to it. With touching spheres as the atoms, it would be +0.006 meV per magnetic atom, in place of +0.007.", "In its projected form, r²SCAN sees the spin density only along the direction that is being tested, so a tilt of the spins away from that direction has no exchange field. Symmetry lets the spins cant when they lie along some of these directions. The projected form leaves out the energy of that canting, which can exceed the whole anisotropy, and reverse its sign.", "The finest k-mesh has 2,400 points. The directions' energies are summed on it by tetrahedra, which have no smearing but converge more slowly with the k-mesh. The density, the spin and orbital moments and the elements' shares have a Gaussian smearing of 0.1 eV. The PAW data and the cutoff, of 561 eV, are the defaults of the DFT code.", "The remaining notes are on the crystal's structure and ground state.", "The crystal's relaxation moved far from the starting structure.", "The crystal's relaxation began in space group Pm with 8 atoms in the primitive cell, and ended within 0.03 Å of the higher symmetry of space group P2/m."]}, "run_times": {"this_property": ["r²SCAN single point (8 atoms, 300 k-points, spin-polarised): 60 s on 8 vCPUs (Intel Xeon).", "NumPy and SciPy, dipolar sum over the spin density: 4 s on 8 vCPUs (Intel Xeon).", "r²SCAN single point with force-theorem magnetic anisotropy, continued from the converged state (8 atoms, 300 k-points, 2,400-point k-mesh for the non-self-consistent bands, spin-polarised): 8.7 min on 8 vCPUs (Intel Xeon).", "Together these used 78 vCPU-minutes."]}}